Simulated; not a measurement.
{"formula": "Ca2InVO6", "space_group": "P2_1/c", "property": "Seebeck coefficient against doping and temperature", "of": {"carriers": "holes"}, "method": {"name": "Boltzmann equation at a constant relaxation time, on HSE06's bands with spin–orbit coupling, as our own script fitted them to its levels and r²SCAN's", "program": "The DFT code and BoltzTraP2 26.3.1", "known_error": "In our only tests with gaps over 1 eV in r²SCAN, on three oxides and TiCoSb, whose gaps reach 2.2 eV, it fell short of all 14 measured coefficients, typically by a third."}, "notes": ["BoltzTraP2 interpolated the bands from 162 k-points that symmetry leaves distinct, and misses further points near the edges by about 5 meV.", "Each mass is that of one parabolic band with as many holes and the same conductivity or Seebeck coefficient.", "The values without an axis are for grains of all orientations side by side. In so low a symmetry the axes are the conductivity's principal ones, which are found anew at each doping and temperature.", "While one sign of carrier conducts, the coefficient depends on how the relaxation time changes with energy, and not on its length. The second set of values has scattering in proportion to the density of states, which in doped crystals missed measurements by more, nearly always falling short, and sometimes had the wrong sign.", "Doping only moves the Fermi level in the static crystal's bands, which is crude at 10²¹ per cm³. Phonon drag and polarons are left out, and whether the crystal can be so doped or so heated isn't calculated.", "The remaining notes are on the crystal's structure and ground state.", "In our tests on thirteen oxides of pentavalent V, the gap in r²SCAN was from 13% narrower than the measured one to 30% wider, and more often wider."], "caution": "Some of these results are doubtful; see the notes after them.", "structure": {"cell": {"a": 5.404, "b": 5.593, "c": 9.45, "beta": 125.08}, "sites": [["Ca", "4e", 0.2346, 0.0553, 0.7485], ["In", "2a", 0, 0, 0], ["V", "2d", 0.5, 0, 0.5], ["O", "4e", 0.172, 0.1861, 0.4534], ["O", "4e", 0.2641, 0.7207, 0.446], ["O", "4e", 0.3634, 0.0323, 0.2677]], "relaxed_in": "r²SCAN", "starting_structure": "a guess, made by putting other elements into a known structure and scaling its cell"}, "values": {"net_doping_per_cm3": [1e+18, 1e+19, 1e+20, 1e+21], "seebeck_coefficient_microvolt_per_K": {"300 K": [743, 545, 351, 174], "600 K": [834, 636, 438, 243], "900 K": [878, 680, 481, 284]}, "seebeck_coefficient_with_scattering_by_density_of_states_microvolt_per_K": {"300 K": [587, 389, 198, 53], "600 K": [733, 535, 338, 153], "900 K": [804, 606, 408, 216]}, "seebeck_coefficient_by_axis_microvolt_per_K": {"best conducting": {"300 K": [708, 510, 318, 148], "600 K": [843, 644, 446, 250], "900 K": [879, 681, 483, 285]}, "second": {"300 K": [767, 569, 373, 189], "600 K": [816, 617, 420, 227], "900 K": [868, 670, 472, 276]}, "third": {"300 K": [783, 585, 388, 196], "600 K": [850, 652, 454, 256], "900 K": [889, 691, 492, 295]}}, "conductivity_over_relaxation_time_1e18_per_ohm_m_s": {"300 K": [0.009, 0.09, 0.87, 7.2], "600 K": [0.0049, 0.049, 0.48, 4.5], "900 K": [0.0034, 0.034, 0.34, 3.2]}, "conductivity_over_relaxation_time_by_axis_1e18_per_ohm_m_s": {"best conducting": {"300 K": [0.012, 0.12, 1.2, 8.6], "600 K": [0.0057, 0.057, 0.57, 5.3], "900 K": [0.0041, 0.041, 0.4, 3.9]}, "second": {"300 K": [0.0093, 0.092, 0.91, 8.1], "600 K": [0.0054, 0.054, 0.54, 4.8], "900 K": [0.0035, 0.035, 0.35, 3.3]}, "third": {"300 K": [0.0053, 0.053, 0.52, 4.9], "600 K": [0.0035, 0.035, 0.35, 3.3], "900 K": [0.0026, 0.026, 0.26, 2.5]}}, "fermi_level_below_the_valence_band_top_eV": {"300 K": [-0.15, -0.09, -0.03, 0.04], "600 K": [-0.38, -0.26, -0.14, -0.02], "900 K": [-0.64, -0.46, -0.28, -0.1]}, "conductivity_mass_in_electron_masses": {"300 K": [3.1, 3.1, 3.2, 3.9], "600 K": [5.8, 5.8, 5.8, 6.3], "900 K": [8.3, 8.3, 8.3, 8.7]}, "seebeck_mass_in_electron_masses": {"300 K": [6.9, 6.9, 7.1, 7.6], "600 K": [7.0, 7.0, 7.0, 6.9], "900 K": [6.5, 6.5, 6.5, 6.5]}, "highest_power_factor_over_relaxation_time_1e10_W_per_m_K2_s": {"300 K": 22, "600 K": 27, "900 K": 26}, "doping_at_that_power_factor_per_cm3": {"300 K": 1e+21, "600 K": 1e+21, "900 K": 1e+21}, "seebeck_coefficient_at_that_power_factor_microvolt_per_K": {"300 K": 174, "600 K": 243, "900 K": 284}, "gap_of_these_bands_eV": 3.31}, "ground_state": {"method": "r²SCAN", "program": "dft", "energy_above_hull_meV_per_atom": 89, "magnetic_order": "none"}, "notes_on_the_results": {"notes": ["The bands are r²SCAN's, corrected by a fit to HSE06's own levels at 38 k-points. Near the edges the fit misses a point that is left out of it by about 6 meV, on average.", "The bands have a gap of 3.31 eV, against a gap of 2.30 eV in r²SCAN with spin–orbit coupling.", "Within 0.3 eV of their top, the valence bands have maxima at the zone-boundary point k = (0.5, 0, −1) (one valley), at the zone-boundary point k = (0.5, 0, −0.5) (one valley, 0.04 eV lower), at the zone-boundary point k = (0, 0.5, 0.5) (one valley, shared by 2 bands, 0.07 eV lower), at the zone-boundary point k = (0.5, 0, −1) (one valley, 0.07 eV lower) and further off at other points. Here k is in the reciprocal axes of the conventional cell. Valleys with a barrier of under 15 meV between them count as one.", "The highest power factor is sought among the dopings of 10¹⁷ to 10²¹ per cm³ that give the coefficient the carriers' own sign, and leave the Fermi level within 0.5 eV of the gap. At 300, 600 and 900 K it is still rising at one of those limits."]}, "run_times": {"this_property": ["r²SCAN+SOC single point with band energies, 6 runs (20 atoms, 36 k-points): from 8 s (bands at 5 k-points) to 53 s (bands at 74 k-points) on 16 vCPUs, summing to 3.0 min.", "Gaussian-process model of a hybrid's correction to the bands, 3 runs: 1 to 3 s each on 4 vCPUs (Intel Xeon), summing to 6 s.", "HSE06+SOC single point with band energies, 3 runs (20 atoms, 18 k-points, light settings): from 2.0 min (bands at 9 k-points) to 2.5 min (bands at 12 k-points) on 16 vCPUs (Intel Xeon), summing to 6.9 min.", "BoltzTraP2, band interpolation and Boltzmann transport (20 atoms, 20 bands, 162 irreducible k-points): 10 s on 4 vCPUs (Intel Xeon).", "BoltzTraP2, band interpolation and search for valleys (20 atoms, 20 bands, 162 irreducible k-points): 5 s on 4 vCPUs (Intel Xeon).", "Together these used 2.7 vCPU-hours."]}}